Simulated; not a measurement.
{"series": "C–O pairs in conductors", "what_changes": "the host", "about": "These values are gathered from the members' own records, and the series may have further members that aren't given here. A pair of members is compared in the methods that have both. The methods disagree on it if two put it in opposite orders, each by more than any stated margin, and it's otherwise too close to tell if one is within that margin. Signs are counted likewise. A percentage is null where the mean size is within the margin. Agreement between methods doesn't show that they're right.", "quantities": [{"quantity": "the greatest binding energy among the forms calculated, positive where the two attract, in eV", "methods_and_checks": [{"for": ["Cu, with C (between the sites) and O (between the sites)", "CuAl₂, with C (between the sites) and O (between the sites)", "Ir, with C (between the sites) and O (off-centre in a vacancy of Ir)", "Mo, with C (between the sites) and O (between the sites)", "NiAl, with C (off-centre in a vacancy of Ni) and O (off-centre in a vacancy of Ni)", "NiSi, with C (off-centre in a vacancy of Ni) and O (off-centre in a vacancy of Ni)", "Rh, with C (between the sites) and O (between the sites)", "Ru, with C (between the sites) and O (between the sites)", "RuAl, with C (between the sites) and O (between the sites)", "W, with C (between the sites) and O (between the sites)"], "about": "Plane-wave PAW DFT in VASP 6.6.1, at 0 K and with no zero-point energy, in one periodic supercell of the ideal crystal. The learned potential PET-MAD proposed starts, and r²SCAN relaxed them. PBEsol and RPBE are single points on those structures, scaled to each one's own volume, and might themselves prefer others. All three share r²SCAN's corrections for a denser k-mesh and for elastic images. Against five measured pairs of substitutional metals in Cu and Ag, r²SCAN's mean error is 0.03 eV (29%), and it missed our mark on their differences, so close members may be out of order. It binds six measured pairs with interstitial guests in Nb and Ta 8 to 80% too weakly, which met our mark for two interstitials, and missed it for an interstitial with a substitutional guest. Compounds haven't been checked. In three tests in Al and Cu, a larger cell moved r²SCAN's values by 0.001 to 0.08 eV (2 to 60%)."}, {"for": ["fcc-Co, with C (between the sites) and O (between the sites)"], "about": "Plane-wave PAW DFT in VASP 6.6.1, at 0 K and with no zero-point energy, in one periodic supercell of the ideal crystal. The learned potential PET-MAD proposed starts, and r²SCAN relaxed them. PBEsol and RPBE are single points on those structures, scaled to each one's own volume, and might themselves prefer others. All three share r²SCAN's corrections for a denser k-mesh and for elastic images. Against five measured pairs of substitutional metals in Cu and Ag, r²SCAN's mean error is 0.03 eV (29%), and it missed our mark on their differences, so close members may be out of order. It binds six measured pairs with interstitial guests in Nb and Ta 8 to 80% too weakly, which met our mark for two interstitials, and missed it for an interstitial with a substitutional guest. Compounds haven't been checked. In three tests in Al and Cu, a larger cell moved r²SCAN's values by 0.001 to 0.08 eV (2 to 60%). r²SCAN overstates cobalt's moment, which may shift these energies. In this host it often binds close pairs with C or N far more strongly than the other two methods, by enough to change the sign."}], "members": [{"member": "Cu, with C (between the sites) and O (between the sites)", "note": "r²SCAN's are 3.75 Å apart. Its own record lists doubts.", "r²SCAN": 0.117, "PBEsol": 0.1, "RPBE": 0.114}, {"member": "CuAl₂, with C (between the sites) and O (between the sites)", "note": "r²SCAN's are 3.50 Å apart. Its own record lists doubts.", "r²SCAN": 0.12, "PBEsol": 0.135, "RPBE": 0.086}, {"member": "Ir, with C (between the sites) and O (off-centre in a vacancy of Ir)", "note": "r²SCAN's are 1.30 Å apart. Its own record lists doubts.", "r²SCAN": 1.238, "PBEsol": 1.383, "RPBE": 1.088}, {"member": "Mo, with C (between the sites) and O (between the sites)", "note": "r²SCAN's are 2.90 Å apart. Its own record lists doubts.", "r²SCAN": 0.466, "PBEsol": 0.478, "RPBE": 0.428}, {"member": "NiAl, with C (off-centre in a vacancy of Ni) and O (off-centre in a vacancy of Ni)", "note": "r²SCAN's are 2.73 Å apart. Its own record lists doubts.", "r²SCAN": 1.37, "PBEsol": 1.206, "RPBE": 1.219}, {"member": "NiSi, with C (off-centre in a vacancy of Ni) and O (off-centre in a vacancy of Ni)", "note": "r²SCAN's are 2.54 Å apart. Its own record lists doubts.", "r²SCAN": 1.51, "PBEsol": 1.263, "RPBE": 1.351}, {"member": "Rh, with C (between the sites) and O (between the sites)", "note": "r²SCAN's are 4.15 Å apart. Its own record lists doubts.", "r²SCAN": 0.023, "PBEsol": 0.025, "RPBE": 0.025}, {"member": "Ru, with C (between the sites) and O (between the sites)", "note": "r²SCAN's are 4.14 Å apart. Its own record lists doubts.", "r²SCAN": 0.021, "PBEsol": 0.021, "RPBE": 0.025}, {"member": "RuAl, with C (between the sites) and O (between the sites)", "note": "r²SCAN's are 4.21 Å apart.", "r²SCAN": -0.011, "PBEsol": -0.017, "RPBE": 0.004}, {"member": "W, with C (between the sites) and O (between the sites)", "note": "r²SCAN's are 2.51 Å apart. Its own record lists doubts.", "r²SCAN": 0.615, "PBEsol": 0.508, "RPBE": 0.537}, {"member": "fcc-Co, with C (between the sites) and O (between the sites)", "note": "r²SCAN's are 2.58 Å apart. Its own record lists doubts.", "r²SCAN": 0.034, "PBEsol": -0.047, "RPBE": -0.027}], "agreement": {"margin": 0.02, "all methods": {"on_each_member's_sign": {"agree": 9, "disagree": 1, "too_close_to_tell": 1}, "on_each_pair's_order": {"agree": 48, "disagree": 4, "too_close_to_tell": 3}}, "PBEsol against r²SCAN": {"on_each_member's_sign": {"agree": 9, "disagree": 1, "too_close_to_tell": 1}, "on_each_pair's_order": {"agree": 48, "disagree": 3, "too_close_to_tell": 4}, "mean_difference": -0.0407, "mean_absolute_difference_as_percent_of_the_mean_size": 14.4, "mean_absolute_difference_in_changes_between_members_as_percent_of_their_mean_size": 17.7}, "RPBE against r²SCAN": {"on_each_member's_sign": {"agree": 9, "disagree": 1, "too_close_to_tell": 1}, "on_each_pair's_order": {"agree": 50, "disagree": 1, "too_close_to_tell": 4}, "mean_difference": -0.0594, "mean_absolute_difference_as_percent_of_the_mean_size": 12.6, "mean_absolute_difference_in_changes_between_members_as_percent_of_their_mean_size": 11.7}}}, {"quantity": "the binding energy of the closest form calculated (r²SCAN's lowest of any within 0.15 Å of the least distance), positive where the two attract, in eV", "methods_and_checks": [{"for": ["Cu, with C (between the sites) and O (between the sites)", "CuAl₂, with C (between the sites) and O (between the sites)", "Ir, with C (between the sites) and O (off-centre in a vacancy of Ir)", "Mo, with C (between the sites) and O (between the sites)", "NiAl, with C (off-centre in a vacancy of Ni) and O (off-centre in a vacancy of Ni)", "NiSi, with C (off-centre in a vacancy of Ni) and O (off-centre in a vacancy of Ni)", "Rh, with C (between the sites) and O (between the sites)", "Ru, with C (between the sites) and O (between the sites)", "RuAl, with C (between the sites) and O (between the sites)", "W, with C (between the sites) and O (between the sites)"], "about": "Plane-wave PAW DFT in VASP 6.6.1, at 0 K and with no zero-point energy, in one periodic supercell of the ideal crystal. The learned potential PET-MAD proposed starts, and r²SCAN relaxed them. PBEsol and RPBE are single points on those structures, scaled to each one's own volume, and might themselves prefer others. All three share r²SCAN's corrections for a denser k-mesh and for elastic images. Against five measured pairs of substitutional metals in Cu and Ag, r²SCAN's mean error is 0.03 eV (29%), and it missed our mark on their differences, so close members may be out of order. It binds six measured pairs with interstitial guests in Nb and Ta 8 to 80% too weakly, which met our mark for two interstitials, and missed it for an interstitial with a substitutional guest. Compounds haven't been checked. In three tests in Al and Cu, a larger cell moved r²SCAN's values by 0.001 to 0.08 eV (2 to 60%)."}, {"for": ["fcc-Co, with C (between the sites) and O (between the sites)"], "about": "Plane-wave PAW DFT in VASP 6.6.1, at 0 K and with no zero-point energy, in one periodic supercell of the ideal crystal. The learned potential PET-MAD proposed starts, and r²SCAN relaxed them. PBEsol and RPBE are single points on those structures, scaled to each one's own volume, and might themselves prefer others. All three share r²SCAN's corrections for a denser k-mesh and for elastic images. Against five measured pairs of substitutional metals in Cu and Ag, r²SCAN's mean error is 0.03 eV (29%), and it missed our mark on their differences, so close members may be out of order. It binds six measured pairs with interstitial guests in Nb and Ta 8 to 80% too weakly, which met our mark for two interstitials, and missed it for an interstitial with a substitutional guest. Compounds haven't been checked. In three tests in Al and Cu, a larger cell moved r²SCAN's values by 0.001 to 0.08 eV (2 to 60%). r²SCAN overstates cobalt's moment, which may shift these energies. In this host it often binds close pairs with C or N far more strongly than the other two methods, by enough to change the sign."}], "members": [{"member": "Cu, with C (between the sites) and O (between the sites)", "note": "r²SCAN's are 2.75 Å apart. Its own record lists doubts.", "r²SCAN": -0.111, "PBEsol": -0.131, "RPBE": -0.112}, {"member": "CuAl₂, with C (between the sites) and O (between the sites)", "note": "r²SCAN's are 2.75 Å apart. Its own record lists doubts.", "r²SCAN": -0.059, "PBEsol": -0.019, "RPBE": 0.018}, {"member": "Ir, with C (between the sites) and O (off-centre in a vacancy of Ir)", "note": "r²SCAN's are 1.30 Å apart. Its own record lists doubts.", "r²SCAN": 1.238, "PBEsol": 1.383, "RPBE": 1.088}, {"member": "Mo, with C (between the sites) and O (between the sites)", "note": "r²SCAN's are 2.64 Å apart. Its own record lists doubts.", "r²SCAN": 0.393, "PBEsol": 0.376, "RPBE": 0.388}, {"member": "NiAl, with C (off-centre in a vacancy of Ni) and O (off-centre in a vacancy of Ni)", "note": "r²SCAN's are 2.73 Å apart. Its own record lists doubts.", "r²SCAN": 1.37, "PBEsol": 1.206, "RPBE": 1.219}, {"member": "NiSi, with C (off-centre in a vacancy of Ni) and O (off-centre in a vacancy of Ni)", "note": "r²SCAN's are 2.54 Å apart. Its own record lists doubts.", "r²SCAN": 1.51, "PBEsol": 1.263, "RPBE": 1.351}, {"member": "Rh, with C (between the sites) and O (between the sites)", "note": "r²SCAN's are 2.24 Å apart. Its own record lists doubts.", "r²SCAN": -1.415, "PBEsol": -1.401, "RPBE": -1.307}, {"member": "Ru, with C (between the sites) and O (between the sites)", "note": "r²SCAN's are 2.19 Å apart. Its own record lists doubts.", "r²SCAN": -1.503, "PBEsol": -1.509, "RPBE": -1.424}, {"member": "RuAl, with C (between the sites) and O (between the sites)", "note": "r²SCAN's are 2.49 Å apart.", "r²SCAN": -0.768, "PBEsol": -0.706, "RPBE": -0.619}, {"member": "W, with C (between the sites) and O (between the sites)", "note": "r²SCAN's are 2.24 Å apart. Its own record lists doubts.", "r²SCAN": -0.661, "PBEsol": -0.722, "RPBE": -0.677}, {"member": "fcc-Co, with C (between the sites) and O (between the sites)", "note": "r²SCAN's are 2.58 Å apart. Its own record lists doubts.", "r²SCAN": 0.034, "PBEsol": -0.192, "RPBE": -0.138}], "agreement": {"margin": 0.02, "all methods": {"on_each_member's_sign": {"agree": 9, "disagree": 1, "too_close_to_tell": 1}, "on_each_pair's_order": {"agree": 50, "disagree": 5}}, "PBEsol against r²SCAN": {"on_each_member's_sign": {"agree": 9, "disagree": 1, "too_close_to_tell": 1}, "on_each_pair's_order": {"agree": 50, "disagree": 4, "too_close_to_tell": 1}, "mean_difference": -0.0436, "mean_absolute_difference_as_percent_of_the_mean_size": 11.1, "mean_absolute_difference_in_changes_between_members_as_percent_of_their_mean_size": 11.3}, "RPBE against r²SCAN": {"on_each_member's_sign": {"agree": 9, "disagree": 1, "too_close_to_tell": 1}, "on_each_pair's_order": {"agree": 52, "disagree": 3}, "mean_difference": -0.0219, "mean_absolute_difference_as_percent_of_the_mean_size": 11.8, "mean_absolute_difference_in_changes_between_members_as_percent_of_their_mean_size": 11.1}}}]}